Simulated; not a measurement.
{"property": "charge levels of a point defect", "host": "rock-salt MgO", "formula": "MgO", "space_group": "Fm-3m", "defect": "a vacancy of Mg", "symbol": "v_Mg", "method": "The defects' values and the gaps are calculated by DFT, and not measured. The main ones are the hybrid HSE06's, with PBE0's and r²SCAN's beside them where those were obtained. The program is the DFT code (and for some runs version 0.2.0), a plane-wave PAW code, at 420 eV, with one mean-value k-point in each supercell. In every functional the cell is held at r²SCAN's lattice, and the host's sites and the distances between them are r²SCAN's. At each charge r²SCAN relaxed many starts in the small cell (sites, bonds made or broken, spins and random moves), and the best of those in the main cell. HSE06 then relaxed the best few at the charges that might be stable, with further starts where a carrier might settle on one atom. PBE0, whose gap is wider, relaxed HSE06's lowest states again. Charged cells have Kumagai and Oba's correction (Phys. Rev. B 89, 195205), by our own code, with the static permittivity. Band edges are the perfect crystal's in the same functional, a hybrid's from a coarse mesh plus r²SCAN's change to a fine one, and they aren't shifted to the measured gap. As a check of the size, r²SCAN's lowest structures were relaxed again in the large cell. There is no spin–orbit coupling, dispersion term or vibrational energy. Each run's spin is collinear and fixed. Open shells with no net spin were tried only on dangling bonds in a covalent crystal, or where some moments had turned over by themselves. Holes on separate anions were mostly tried only with parallel spins, so their net spin is undecided.", "known_error": "Against 60 measured levels of pairs, most of them in Si and none a deep one in an oxide, this method's HSE06 missed by 0.09 eV on average and by at most 0.42, so close levels or spins may be in the wrong order, and 14 of the 60 came out metastable or at or beyond a band's edge. Against 18 measured binding energies HSE06 missed by 0.21 eV on average and by at most 0.74, nearly always binding too strongly. Other functionals' values weren't checked against measurements. Levels in wide-gap oxides and nitrides are probably less sure, since they move with the share of exact exchange. The large cell moved about 95% of r²SCAN's levels and bindings by 0.09 eV or less, though it tends to move a layered host's further. Searching 61 defects again, with three times the random moves, found a lower state in HSE06 for 5 of them, by 0.2 to 0.5 eV, and at 7 of 183 stable charges.", "definitions": "Each charge has the lowest sites, shape and spin that were found for it, so a level may join states on unlike sites. Levels are thermodynamic. Stable charges, structures and unlabelled values are HSE06's. A level at or just beyond an edge is of a localised state, and may lie inside the real gap, above all where HSE06's is too narrow. Another functional's values are for the same charges, from its own valence band, and may lie outside its own gap. They're left out where no such state was obtained in it, or its lowest isn't counted. A state isn't counted if a carrier has over 30% of its weight spread on the far half of the atoms, so shallow, hydrogen-like levels are missing, and such a donor or acceptor shows as charged across the gap. Nor is one in which the host breaks down at an extreme charge, by joining its anions with more holes than the parts bring or by further atoms leaving their sites, though most that have a milder charge's shape do count, as do most pairs with v_O at +2. Such states weren't searched in full. A state's energy is its cell's less the perfect cell's, with its electrons exchanged at the valence band's top and no reservoir for its atoms. Its nearest atoms are in Å from its middle. An atom's moment is the spin in its share of the cell, which can be a neighbour's dangling bond's. A small v is a vacancy.", "notes_with_values_in_HSE06_unless_they_name_another_method": ["Some of these results are doubtful; see the notes after them."], "band_gap_eV": {"HSE06": 6.54, "PBE0": 7.28, "r2SCAN": 5.68}, "stable_charges_in_HSE06": [2, 1, 0, -1, -2], "charge_transition_levels": [{"transition": "(+2/+1)", "above_valence_band_eV": {"HSE06": 0.03, "PBE0": 0.4, "r2SCAN": -0.37, "r2SCAN_in_the_large_cell": -0.3}, "below_conduction_band_in_HSE06_eV": 6.51}, {"transition": "(+1/0)", "above_valence_band_eV": {"HSE06": 0.34, "PBE0": 0.7, "r2SCAN": -0.09, "r2SCAN_in_the_large_cell": -0.07}, "below_conduction_band_in_HSE06_eV": 6.2}, {"transition": "(0/-1)", "above_valence_band_eV": {"HSE06": 0.75, "PBE0": 1.13, "r2SCAN": 0.28, "r2SCAN_in_the_large_cell": 0.27}, "below_conduction_band_in_HSE06_eV": 5.79}, {"transition": "(-1/-2)", "above_valence_band_eV": {"HSE06": 1.06, "PBE0": 1.43, "r2SCAN": 0.66, "r2SCAN_in_the_large_cell": 0.65}, "below_conduction_band_in_HSE06_eV": 5.48}], "states": [{"method": "HSE06", "charge": 2, "stable_for_fermi_levels_eV": [0.0, 0.03], "net_spin_μB": 4, "structure": "A 6-fold site of Mg is empty. Its largest moments, in μB, are 0.77 on O, 0.77 on O, 0.77 on O, 0.77 on O, 0.23 on O and 0.20 on O.", "energy_eV": {"HSE06": 1933.496}, "of_which_Kumagai_Oba_correction_eV": 0.382, "nearest_atoms": ["O -2.10 0.00 0.00", "O 2.10 0.00 0.00", "O 0.00 2.10 0.00", "O 0.00 -2.10 0.00", "O 0.01 0.00 2.16", "O -0.01 0.00 -2.17"], "next_state_found": {"method": "HSE06", "higher_by_eV": {"HSE06": 0.09}, "net_spin_μB": 2, "structure": "A 6-fold site of Mg is empty. Its largest moments, in μB, are -0.81 on O, 0.77 on O, 0.77 on O, 0.77 on O, 0.15 on O and 0.10 on O. With opposed moments it may be a broken-symmetry stand-in, in which case the true spin state and the gaps to other spins may differ."}}, {"method": "HSE06", "charge": 1, "stable_for_fermi_levels_eV": [0.03, 0.34], "net_spin_μB": 3, "structure": "A 6-fold site of Mg is empty. Its largest moments, in μB, are 0.78 on O, 0.78 on O, 0.73 on O, 0.16 on O and 0.15 on O.", "energy_eV": {"HSE06": 1933.531}, "of_which_Kumagai_Oba_correction_eV": 0.021, "nearest_atoms": ["O -2.10 -0.01 0.00", "O 2.10 -0.01 0.00", "O 0.00 -2.11 0.00", "O 0.00 -0.02 2.19", "O 0.00 -0.02 -2.19", "O 0.00 2.23 0.00", "Mg 0.00 2.06 -2.04", "Mg 0.00 2.06 2.04"], "next_state_found": {"method": "HSE06", "higher_by_eV": {"HSE06": 0.09}, "net_spin_μB": 3, "structure": "A 6-fold site of Mg is empty. Its largest moments, in μB, are 0.75 on O, 0.73 on O, 0.73 on O, 0.16 on O, 0.12 on O and 0.12 on O."}}, {"method": "HSE06", "charge": 0, "stable_for_fermi_levels_eV": [0.34, 0.75], "net_spin_μB": 2, "structure": "A 6-fold site of Mg is empty. Its largest moments, in μB, are 0.79 on O and 0.79 on O.", "energy_eV": {"HSE06": 1933.869}, "of_which_Kumagai_Oba_correction_eV": 0, "nearest_atoms": ["O 0.00 0.00 -2.10", "O 0.00 0.00 2.10", "O -2.22 0.00 0.00", "O 2.23 0.00 0.00", "O 0.00 -2.23 0.00", "O 0.00 2.23 0.00", "Mg -2.05 2.05 0.00", "Mg 2.05 2.05 0.00", "Mg -2.05 -2.05 0.00", "Mg 2.05 -2.05 0.00"], "next_state_found": {"method": "HSE06", "higher_by_eV": {"HSE06": 0.06}, "net_spin_μB": 2, "structure": "A 6-fold site of Mg is empty. Its largest moments, in μB, are 0.75 on O, 0.75 on O and 0.11 on O."}}, {"method": "HSE06", "charge": -1, "stable_for_fermi_levels_eV": [0.75, 1.06], "net_spin_μB": 1, "structure": "A 6-fold site of Mg is empty. Its largest moments, in μB, are 0.77 on O.", "energy_eV": {"HSE06": 1934.62}, "of_which_Kumagai_Oba_correction_eV": 0.308, "nearest_atoms": ["O 0.00 2.11 0.00", "O 2.24 0.02 0.00", "O 0.00 0.02 -2.24", "O 0.00 0.02 2.24", "O -2.24 0.02 0.00", "O 0.00 -2.24 0.00", "Mg 0.00 -2.04 2.03", "Mg 0.00 -2.04 -2.03", "Mg 2.03 -2.04 0.00", "Mg -2.03 -2.04 0.00", "Mg -2.04 0.00 -2.04", "Mg 2.04 0.00 -2.04", "Mg -2.04 0.00 2.04", "Mg 2.04 0.00 2.04"]}, {"method": "HSE06", "charge": -2, "stable_for_fermi_levels_eV": [1.06, 6.54], "net_spin_μB": 0, "structure": "A 6-fold site of Mg is empty.", "energy_eV": {"HSE06": 1935.681}, "of_which_Kumagai_Oba_correction_eV": 0.952, "nearest_atoms": ["O 0.00 0.00 -2.24", "O 0.00 0.00 2.24", "O -2.24 0.00 0.00", "O 2.24 0.00 0.00", "O 0.00 2.24 0.00", "O 0.00 -2.25 0.00", "Mg 0.00 2.03 -2.03", "Mg -2.04 0.00 2.03", "Mg -2.03 0.00 -2.04", "Mg 0.00 -2.04 2.03", "Mg 2.04 0.00 2.04", "Mg 2.04 -2.04 0.00", "Mg 2.04 0.00 -2.03", "Mg -2.04 2.04 0.00", "Mg -2.04 -2.04 0.00", "Mg 0.00 -2.04 -2.04", "Mg 0.00 2.04 2.03", "Mg 2.04 2.04 0.00"]}], "search": {"charges_tried": [-4, -3, -2, -1, 0, 1, 2], "r2SCAN_relaxations_in_the_small_cell": 309, "r2SCAN_relaxations_in_the_main_cell": 17, "HSE06_relaxations": 23}, "host_crystal": {"lattice": "relaxed in r²SCAN", "primitive_cell_Å": ["2.1022 -2.1022 0.0000", "-2.1022 0.0000 -2.1022", "2.1022 2.1022 0.0000"], "atoms_Å": ["Mg 0.0000 0.0000 0.0000", "O 2.1022 0.0000 0.0000"], "static_permittivity_in_r2SCAN_xx_yy_zz": [9.8, 9.8, 9.8], "supercells": {"small": {"atoms": 78, "nearest_image_Å": 9.9}, "main": {"atoms": 160, "nearest_image_Å": 12.6, "matrix": [[1, 4, 5], [-1, -2, 3], [3, -2, -1]], "k_point": [0.23, -0.23, -0.25]}, "large": {"atoms": 350, "nearest_image_Å": 16}}}, "notes_on_the_results": {"notes_with_values_in_HSE06_unless_they_name_another_method": ["v_Mg(+2) has another spin within 0.1 eV, so its spin is undecided."]}, "run_times": ["search of many r²SCAN relaxations, four at a time, in the small cell, 7 runs (77 atoms): 184 to 1,455 s each on 16 vCPUs (AMD EPYC).", "r²SCAN relaxation, in the main cell, 18 runs: 38 to 302 s each on 8 vCPUs (AMD EPYC).", "HSE06 band edges, in the primitive cell (2 atoms): 10 s on 32 vCPUs (AMD EPYC).", "r²SCAN band edges, in the primitive cell, 2 runs (2 atoms): 6 to 21 s each on 32 vCPUs (AMD EPYC).", "HSE06 relaxation, in the main cell, 24 runs: 5 to 24 s each on one H100.", "r²SCAN relaxation, in the large cell, 6 runs: 5 to 10 s each on one H100.", "PBE0 relaxation, in the main cell, 6 runs: 5 to 11 s each on one H100.", "PBE0 band edges, in the primitive cell (2 atoms): 7 s on 32 vCPUs (AMD EPYC)."]}